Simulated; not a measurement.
{"formula": "Ni2Pd4Cu3", "space_group": "C2/m", "property": "electric field gradients and quadrupole couplings", "method": {"name": "r²SCAN", "program": "our DFT code", "known_error": "In our tests on 74 crystals, none a known magnet or with a U, 83 quadrupole couplings lay typically 10% from the measured ones, but small ones can be far off, and in four salts with nearly degenerate d orbitals Fe's Mössbauer splittings were mostly 1.6 to 3 times too large."}, "notes": ["The gradients are for atoms at rest. Vzz is the tensor's principal value of largest size. A coupling is the size of eQVzz/h, for the isotope's tabulated quadrupole moment Q (Stone, IAEA, INDC(NDS)-0833, 2021). A site's number counts its element's sites in the structure's order.", "The gradient at Ni is less sure than the known error says. In our repeats of gradients over 0.3 × 10²¹ V/m² that passed our other checks, our DFT code's and VASP's sizes differed by over a quarter at 17 of 48 sites of Ni and 12 of 44 of Ir, against 4% of all others.", "The gradients are those of the magnetic state, whose order, uneven filling of the orbitals or slight distortion can give a site a gradient or an asymmetry that the structure's symmetry forbids. Where it makes a site's atoms differ, the largest is given. An NQR line leaves out the hyperfine field of that order, which would split it.", "The remaining notes are on the crystal's structure and ground state.", "r²SCAN can give a metal moments that are too large, or that the real one lacks, and can choose the wrong order."], "caution": "Some of these results are doubtful; see the notes after them.", "values": {"sites": {"Ni": {"Vzz_1e21_V_per_m2": 0.43, "asymmetry": 0.13, "isotope": "61Ni", "quadrupole_coupling_size_MHz": 1.68, "highest_NQR_line_MHz": 0.843}, "Pd1": {"Vzz_1e21_V_per_m2": -1.83, "asymmetry": 0.93, "isotope": "105Pd", "quadrupole_coupling_size_MHz": 29.2, "highest_NQR_line_MHz": 7.81}, "Pd2": {"Vzz_1e21_V_per_m2": 2.21, "asymmetry": 0.1, "isotope": "105Pd", "quadrupole_coupling_size_MHz": 35.3, "highest_NQR_line_MHz": 10.6}, "Cu1": {"Vzz_1e21_V_per_m2": -1.99, "asymmetry": 0.36, "Vzz_axis": "at 34° to its shortest bond (to Pd)", "isotope": "63Cu", "quadrupole_coupling_size_MHz": 10.6, "highest_NQR_line_MHz": 5.4}, "Cu2": {"Vzz_1e21_V_per_m2": -0.95, "asymmetry": 0.09, "Vzz_axis": "along a", "isotope": "63Cu", "quadrupole_coupling_size_MHz": 5.06, "highest_NQR_line_MHz": 2.54}}}, "structure": {"cell": {"a": 13.073, "b": 2.684, "c": 8.652, "beta": 129.38}, "sites": [["Ni", "4i", 0.2913, 0, 0.9323], ["Pd", "4i", 0.0378, 0, 0.7377], ["Pd", "4i", 0.3309, 0, 0.6775], ["Cu", "2a", 0, 0, 0], ["Cu", "4i", 0.3669, 0, 0.4004]], "relaxed_in": "r²SCAN", "starting_structure": "a calculated one from the Alexandria database"}, "ground_state": {"method": "r²SCAN", "program": "our DFT code", "energy_above_hull_meV_per_atom": 79, "magnetic_order": "ferromagnetic", "kind_of_order_is_decided_in_this_method": false}, "notes_on_the_results": {"notes": ["By Löwdin's projections, Cu1's d orbitals hold 9.77 electrons, and dxy + dx²−y² − (dxz + dyz)/2 − dz² is +0.02, with z along the axis of Vzz; Cu2's d orbitals hold 9.78 electrons, and dxy + dx²−y² − (dxz + dyz)/2 − dz² is 0.00, with z along the axis of Vzz. These counts move charge from anions to cations, so they compare only between sites with like neighbours, and to about 0.03 electron. A positive imbalance makes Vzz more positive, but uneven p orbitals, which aren't counted, often outweigh it.", "The gradient at Pd1 and Pd2 is what is left of large parts that cancel. In our repeats of gradients over 0.3 × 10²¹ V/m² that passed our other checks, our DFT code's and VASP's sizes differed by over a quarter at 3 of 36 sites of Pd and 12 of 55 of Pt.", "At Ni, Pd1 and Pd2, a coarser mesh of k-points may change the gradient by up to a quarter, or by 0.04 × 10²¹ V/m² where it is small.", "Where the asymmetry is near 1, Vzz's sign and axis say little.", "The remaining notes are on the crystal's structure and ground state.", "The magnetic order is undecided, since the lowest states are too close to rank with confidence."]}, "run_times": {"this_property": ["Our DFT code, r²SCAN single point with electric field gradients, 2 runs (9 atoms, spin-polarised): 2.5 min (1,728 k-points) and 9.5 min (3,528 k-points) on 16 vCPUs (Intel Xeon).", "Our DFT code, r²SCAN single point (9 atoms, 960 k-points, spin-polarised): 2.3 min on 16 vCPUs (Intel Xeon).", "Together these used 3.8 vCPU-hours."]}}